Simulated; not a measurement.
{"series": "Capture at the levels of O_N–N_i in wurtzite AlN", "what_changes": "the charge", "about": "These values are gathered from the members' own records, and the series may have further members that aren't given here. A pair of members is compared in the methods that have both. The methods disagree on it if two put it in opposite orders, each by more than any stated margin, and it's otherwise too close to tell if one is within that margin. Signs are counted likewise. A percentage is null where the mean size is within the margin. Agreement between methods doesn't show that they're right.", "quantities": [{"quantity": "the level above the valence band, in eV", "methods_and_checks": ["DFT, in supercells of 120 to 224 sites, with the screened hybrid HSE06, r²SCAN with 1/ε∞ of exact exchange (DD-r²SCAN), the middle-range hybrid HISS and plain r²SCAN. Each has its own band edges and its own curves, along the line between the two charges' minima. A small v is a vacancy. HSE06's levels passed their lab check, missing 55 measured ones, mostly in Si, Ge and GaN, by 0.13 eV on average (10% of the gap), while HISS's and r²SCAN's failed it. HSE06's differences within a host missed by 0.14 eV, nearly their own mean size, its only three in oxides were about 0.4 eV too shallow, and no gate oxide or silicon nitride was checked."], "members": [{"member": "(+3/+2)", "note": "Its own record has further notes. It's outside the gap in r²SCAN.", "HSE06": 0.07, "DD-r²SCAN": 0.36, "r²SCAN": -0.48}, {"member": "(0/-1)", "note": "-1 is never the stable charge if another defect of the same atoms counts at -2. Its own record has further notes. In O_N–N_i(-1), O has left its site.", "HSE06": 3.95, "DD-r²SCAN": 4.35, "HISS": 4.53, "r²SCAN": 3.16}]}, {"quantity": "the mean of the two charges' relaxation energies, in eV", "methods_and_checks": ["DFT, in supercells of 120 to 224 sites, with the screened hybrid HSE06, r²SCAN with 1/ε∞ of exact exchange (DD-r²SCAN), the middle-range hybrid HISS and plain r²SCAN. Each has its own band edges and its own curves, along the line between the two charges' minima. A small v is a vacancy. These missed their lab check: 20 in HSE06, mostly in GaN, were too large by 0.17 eV on average (53% of their mean), as an offset and not a factor, though changes within a host were good to 28%."], "members": [{"member": "(+3/+2)", "note": "Its own record has further notes. r²SCAN's rests on an extended curve.", "HSE06": 1.3, "DD-r²SCAN": 1.38, "HISS": 1.53}, {"member": "(0/-1)", "note": "-1 is never the stable charge if another defect of the same atoms counts at -2. Its own record has further notes. In O_N–N_i(-1), O has left its site. HSE06's, DD-r²SCAN's, HISS's and r²SCAN's rest on an extended curve.", "HSE06": 3.66, "DD-r²SCAN": 3.84, "HISS": 4.12, "r²SCAN": 3.31}]}, {"quantity": "the classical barrier to capturing a hole, in eV, where the level is in the gap and the curves give one under 2.5", "methods_and_checks": ["DFT, in supercells of 120 to 224 sites, with the screened hybrid HSE06, r²SCAN with 1/ε∞ of exact exchange (DD-r²SCAN), the middle-range hybrid HISS and plain r²SCAN. Each has its own band edges and its own curves, along the line between the two charges' minima. A small v is a vacancy. These missed their lab check: half of 16 in HSE06 were 0.12 to 2.3 eV where the measured activation energy is under 0.09, so a high one doesn't show that the real capture is slow."], "members": [{"member": "(+3/+2)", "note": "Its own record has further notes."}, {"member": "(0/-1)", "note": "-1 is never the stable charge if another defect of the same atoms counts at -2. Its own record has further notes. In O_N–N_i(-1), O has left its site."}]}]}